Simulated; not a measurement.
{"formula": "Mg3Nb2O8", "space_group": "C2/m", "property": "quasiparticle band gap", "method": {"name": "G₀W₀ from r²SCAN, without phonons or spin–orbit coupling, but for the values that name the coupling", "program": "dft", "known_error": "In our tests on 47 oxides of early transition metals, G₀W₀ from r²SCAN was nearly always too wide: by 0.3 eV on average against ten band gaps, and by 1.2 against 37 edges of absorption. With Ti, V or Cr that is probably partly because our basis is incomplete."}, "notes": ["For the gap with spin–orbit coupling, each band edge is moved as the coupling moves it in r²SCAN.", "Excitons absorb light below this gap: by some tens of meV in a covalent semiconductor, by up to several tenths of an eV in an oxide, and by 1 to 4 eV where molecular ions or separate groups, such as NO₂⁻ or VO₄³⁻, hold them.", "The DFT code gives the quasiparticle levels, and our own scripts extrapolate them in plane waves and k-points and interpolate them onto a denser mesh of k-points.", "Coordinates of k are in the reciprocal axes of the conventional cell."], "values": {"band_gap_eV": 7.02, "gap_type": "indirect", "valence_top_at": "near k = (0, 0.24, 0)", "conduction_bottom_at": "zone-boundary point k = (0, 0, 0.5)", "least_direct_gap_eV": 7.17, "least_direct_gap_at": "Γ", "numerical_error_eV": 0.07, "quasiparticle_weight_at_valence_top": 0.77, "quasiparticle_weight_at_conduction_bottom": 0.81, "gap_between_the_same_states_in_r²SCAN_eV": 4.82, "gap_between_the_same_states_with_bare_exchange_eV": 15.3, "band_gap_with_spin_orbit_eV": 7.02, "least_direct_gap_with_spin_orbit_eV": 7.16}, "structure": {"cell": {"a": 10.475, "b": 6.077, "c": 5.173, "beta": 111.57}, "sites": [["Mg", "2a", 0, 0, 0], ["Mg", "4h", 0, 0.2569, 0.5], ["Nb", "4i", 0.3113, 0, 0.8488], ["O", "4i", 0.1157, 0, 0.7447], ["O", "4i", 0.3834, 0, 0.2315], ["O", "8j", 0.1182, 0.2521, 0.2545]], "relaxed_in": "r²SCAN", "starting_structure": "a calculated one from the Alexandria database"}, "ground_state": {"method": "r²SCAN", "program": "dft", "energy_above_hull_meV_per_atom": 47, "band_gap_eV": 4.82, "magnetic_order": "none"}, "notes_on_the_results": {"notes": ["On 48 k-points, with the screening and the empty bands cut off at 100 eV, G₀W₀'s gap is an unconverged 6.85 eV. Extrapolating the mesh, from 27 and 48 points, changes that by 0.00 eV. Extrapolating the basis, by runs with harder PAW files and cutoffs of up to 260 eV on a coarser mesh, and by a remainder that is fitted to higher cutoffs in small cells, changes it by +0.17 eV. An edge lies between the mesh's points, where the correction is interpolated. The numerical error is about ±0.07 eV, mostly from the basis.", "Spin–orbit coupling changes r²SCAN's gap by under 0.02 eV."]}, "run_times": {"this_property": ["G₀W₀@r²SCAN quasiparticle energies with their ground state, 4 runs (13 atoms): from 7 s (6 k-points, 400 bands, 100 eV screening cutoff) to 24 s (6 k-points, 789 bands, 165 eV screening cutoff) on 4 vCPUs (AMD EPYC), summing to 63 s.", "G₀W₀@r²SCAN quasiparticle energies with their ground state, 2 runs (13 atoms): 20 s (6 k-points, 1,509 bands, 260 eV screening cutoff) and 24 s (48 k-points, 400 bands, 100 eV screening cutoff) on 16 vCPUs (AMD EPYC).", "r²SCAN single point with band energies, 2 runs (13 atoms, 64 k-points): 6 s (bands at 3 k-points) and 8 s (bands at 17 k-points) on 4 vCPUs (AMD EPYC).", "r²SCAN+SOC single point with band energies (13 atoms, 64 k-points, with a search for the band edges over many further k-points): 9 s on 16 vCPUs (AMD EPYC).", "Together these used 19 vCPU-minutes."]}}